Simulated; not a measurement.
{"formula": "C6H13NO2", "space_group": "P1", "property": "relaxed structure and formation energy", "method": {"name": "r²SCAN+rVV10", "program": "dft", "known_error": "On molecular and organic crystals with hydrogen in our tests, none with a Hubbard U, it put 14 formation energies 0.1 eV per atom below their measured enthalpies, and made volumes 5% too small, on average. Its competing phases and elements may have used any of our builds. Put on one zero, their energies agreed within 0.13 meV per atom in nine of ten, but about one magnetic run in fifty ended in another state."}, "notes": ["The hull is built from a list of measured and predicted phases of these elements, in the same method. Most of those were relaxed by a learned potential and then loosely by DFT, which in a few left the potential's cell as it was.", "The formation energy leaves out zero-point energy, which matters with so much hydrogen, and in our tests those of compounds rich in N–H bonds lay 0.06 to 0.19 eV per atom below their measured enthalpies.", "The cohesive energy is relative to free atoms, and not to free molecules.", "An organic compound can lie far above the hull and still keep, since its bonds change only over high barriers.", "The groups are judged by their atoms' distances, and leave out bonds to metals.", "A label such as C1 counts that element's sites, in the structure's order.", "The formation energy is relative to graphite, H₂ molecules, O₂ molecules and N₂ molecules.", "In a crystal of molecules, the gap in r²SCAN+rVV10 was typically 35 to 45% narrower than by G₀W₀ in our tests."], "structure": {"cell": {"a": 5.088, "b": 5.377, "c": 13.363, "alpha": 92.7, "beta": 98.01, "gamma": 111.28}, "sites": [["C", "1a", 0, 0, 0], ["C", "1a", 0.0039, 0.7222, 0.0183], ["C", "1a", 0.0583, 0.3545, 0.5651], ["C", "1a", 0.0744, 0.692, 0.1319], ["C", "1a", 0.3098, 0.9446, 0.1886], ["C", "1a", 0.6303, 0.0893, 0.6423], ["C", "1a", 0.6471, 0.978, 0.4605], ["C", "1a", 0.757, 0.0977, 0.7536], ["C", "1a", 0.7732, 0.8263, 0.7763], ["C", "1a", 0.8255, 0.079, 0.5662], ["C", "1a", 0.8058, 0.612, 0.1809], ["C", "1a", 0.8514, 0.5243, 0.2865], ["H", "1a", 0.1838, 0.4383, 0.6405], ["H", "1a", 0.2044, 0.3434, 0.5138], ["H", "1a", 0.1495, 0.5245, 0.1341], ["H", "1a", 0.169, 0.6927, 0.8864], ["H", "1a", 0.2103, 0.4748, 0.9683], ["H", "1a", 0.2264, 0.1043, 0.1975], ["H", "1a", 0.3565, 0.0269, 0.795], ["H", "1a", 0.3888, 0.9072, 0.2642], ["H", "1a", 0.4229, 0.807, 0.9891], ["H", "1a", 0.4278, 0.9156, 0.6254], ["H", "1a", 0.491, 1.0195, 0.1485], ["H", "1a", 0.4919, 0.7732, 0.4579], ["H", "1a", 0.5285, 0.1064, 0.4385], ["H", "1a", 0.5781, 0.2688, 0.6342], ["H", "1a", 0.5721, 0.3567, 0.8109], ["H", "1a", 0.6267, 0.1417, 0.8931], ["H", "1a", 0.6341, 0.4488, 0.1316], ["H", "1a", 0.654, 0.4623, 0.3184], ["H", "1a", 0.7823, 0.9807, 0.4035], ["H", "1a", 0.7374, 0.7823, 0.1849], ["H", "1a", 0.7943, 0.5702, 0.9869], ["H", "1a", 0.9273, 0.9374, 0.5887], ["H", "1a", 0.9692, 0.2564, 0.7729], ["H", "1a", 0.92, 0.3536, 0.2838], ["H", "1a", 0.9615, 0.4959, 0.538], ["H", "1a", 1.0136, 0.6851, 0.3396], ["O", "1a", 0.2163, 0.1656, 0.9721], ["O", "1a", 0.5557, 0.6583, 0.803], ["O", "1a", 0.7814, 0.0449, 0.0151], ["O", "1a", 0.9972, 0.7874, 0.7649], ["N", "1a", 0.2154, 0.6714, 0.9624], ["N", "1a", 0.5672, 0.1599, 0.8175]], "relaxed_in": "r²SCAN+rVV10", "before_relaxation": {"source": "a measured one from the Crystallography Open Database", "space_group": "P1", "cell": {"a": 5.193, "b": 5.406, "c": 13.697, "alpha": 91.52, "beta": 98.6, "gamma": 110.38}, "sites": [["C", "1a", 0, 0, 0], ["C", "1a", 0.0088, 0.7238, 0.0197], ["C", "1a", 0.0219, 0.3527, 0.5689], ["C", "1a", 0.0783, 0.6896, 0.1308], ["C", "1a", 0.3056, 0.9378, 0.1866], ["C", "1a", 0.6067, 0.0891, 0.6456], ["C", "1a", 0.6246, 0.9813, 0.4688], ["C", "1a", 0.7329, 0.0971, 0.7551], ["C", "1a", 0.7546, 0.8279, 0.779], ["C", "1a", 0.7977, 0.0804, 0.5718], ["C", "1a", 0.8135, 0.6102, 0.1779], ["C", "1a", 0.8569, 0.5265, 0.2824], ["H", "1a", 0.1212, 0.4189, 0.6352], ["H", "1a", 0.1502, 0.337, 0.5271], ["H", "1a", 0.1552, 0.5319, 0.1365], ["H", "1a", 0.1842, 0.6999, 0.8961], ["H", "1a", 0.2242, 0.5009, 0.9731], ["H", "1a", 0.2304, 0.0749, 0.1929], ["H", "1a", 0.3592, 0.0449, 0.7971], ["H", "1a", 0.3712, 0.8969, 0.2512], ["H", "1a", 0.3972, 0.7909, 0.9891], ["H", "1a", 0.4372, 0.9339, 0.6301], ["H", "1a", 0.4582, 0.9969, 0.1506], ["H", "1a", 0.4912, 0.8109, 0.471], ["H", "1a", 0.5332, 0.0989, 0.4479], ["H", "1a", 0.5553, 0.2449, 0.6364], ["H", "1a", 0.5582, 0.3089, 0.8101], ["H", "1a", 0.6142, 0.1419, 0.8821], ["H", "1a", 0.6682, 0.4649, 0.1366], ["H", "1a", 0.6872, 0.4739, 0.3064], ["H", "1a", 0.7432, 0.9729, 0.4236], ["H", "1a", 0.75, 0.7589, 0.1797], ["H", "1a", 0.8252, 0.5919, 0.9932], ["H", "1a", 0.8942, 0.9509, 0.5933], ["H", "1a", 0.9042, 0.2249, 0.7683], ["H", "1a", 0.9212, 0.3849, 0.2815], ["H", "1a", 0.9352, 0.4739, 0.5427], ["H", "1a", 0.9892, 0.6699, 0.3239], ["O", "1a", 0.213, 0.1663, 0.9757], ["O", "1a", 0.5399, 0.6586, 0.8022], ["O", "1a", 0.7805, 0.0408, 0.0108], ["O", "1a", 0.9793, 0.7935, 0.7728], ["N", "1a", 0.2181, 0.6743, 0.9654], ["N", "1a", 0.5471, 0.1582, 0.8176]]}}, "values": {"formation_energy_eV_per_atom": -0.385, "energy_above_hull_meV_per_atom": 63, "cohesive_energy_eV_per_atom": 4.34, "band_gap_eV": 5.49, "gap_is_direct": false, "least_direct_gap_eV": 5.56, "density_g_per_cm3": 1.3, "volume_Å3_per_atom": 7.62, "magnetic_order": "none", "covalent_groups_of_non_metals_per_formula_unit": {"C6H13NO2": 1}, "dimensions_of_bonding": 0, "is_polar": true, "nearest_neighbours_Å": {"H–N": 1.03, "C–H": 1.09, "C–O": 1.26}, "neighbours": {"C1 and C9": "2 O at 1.26 Å (125° apart) and 1 C at 1.53 Å", "C2 and C8": "1 H at 1.09 Å, 1 N at 1.49 Å and 2 C at 1.53 to 1.54 Å", "C3, C5, C7 and C12": "3 H at 1.09 to 1.10 Å and 1 C at 1.52 to 1.53 Å", "C4 and C10": "1 H at 1.10 Å and 3 C at 1.52 to 1.54 Å", "C6 and C11": "2 H at 1.09 to 1.10 Å (107° apart) and 2 C at 1.52 to 1.53 Å (C–C–C 113 to 115°)", "H1, H2, H3, H6, H8, H10, H11, H12, H13, H14, H17, H18, H19, H20, H21, H22, H23, H24, H25 and H26": "1 C at 1.09 to 1.10 Å", "H4, H7, H9 and H16": "1 N at 1.03 to 1.04 Å, facing 1 O at 1.78 to 1.91 Å (N–H···O 159 to 176°)", "H5 and H15": "1 N at 1.06 Å, facing 1 O at 1.66 to 1.68 Å (N–H···O 176°)", "O1, O2, O3 and O4": "1 C at 1.26 Å", "N1 and N2": "3 H at 1.03 to 1.06 Å and 1 C at 1.49 Å"}, "lowest_mixture_of_other_formulas": [{"formula": "CH4", "space_group": "I-43m", "share_of_atoms": 0.341, "formation_energy_eV_per_atom": -0.258, "structure_is_from": "the Materials Project"}, {"formula": "NH3·H2O", "space_group": "Pbca", "share_of_atoms": 0.318, "formation_energy_eV_per_atom": -0.675}, {"formula": "C", "share_of_atoms": 0.204}, {"formula": "H2O", "space_group": "R-3", "share_of_atoms": 0.136, "formation_energy_eV_per_atom": -1.067, "structure_is_from": "the Materials Project"}], "energy_above_that_mixture_meV_per_atom": 63}, "measured": ["Measured at 150 K: a = 5.193 Å, b = 5.406 Å, c = 13.697 Å, α = 91.52°, β = 98.60° and γ = 110.38° (Acta Crystallographica B, 1999; COD 2003104). The relaxed volume is 5.5% smaller. In the measured cell, the relaxed fractional coordinates put every atom but H within 0.14 Å of its measured place, and every H within 0.32 Å. A measured place of H is often rough, above all where it was found with X-rays, which hardly see H and put it too near the atom that it is bonded to.", "Measured: volume 7.99 Å³/atom (140 K, diffraction).", "Measured: volume 8.20 Å³/atom (150 K, diffraction)."], "notes_on_the_results": {"notes": ["DFT reaches this structure both by itself and after a learned potential has taken the relaxation's first steps. No distortion of lower symmetry was looked for, except any that an order of spins or orbitals brings, so the crystal may be unstable against one.", "Its volume ends 6% smaller than in the measured structure from which it began. The calculation leaves out thermal and zero-point expansion.", "The strongest bonds, judged by their lengths, form separate C₆H₁₃O₂N groups, and the shortest contact between those is H–O at 1.66 Å. Between atoms other than H it is O–N at 2.72 Å.", "Another structure of this formula, a measured one (COD 4501604) in space group P-1, made of separate C₆H₁₃O₂N molecules whose atoms are bonded differently, lies 1 meV per atom below the crystal, which counts as a tie, and has nearly the same volume.", "No moments survive from a start with parallel spins.", "The band gap is indirect, from a point near k = (0.26, −0.26, 0) to the zone-boundary point k = (0.5, 0, 0). The least direct gap lies at a point near k = (0.02, 0.31, 0.33). Here k is in the reciprocal axes of the conventional cell."]}, "run_times": {"relaxation_and_ground_state": ["The learned potential PET-MAD, first guess at the structure, which DFT may not use (44 atoms): 33 s on 4 vCPUs (AMD EPYC).", "r²SCAN+rVV10 single point, 2 runs (44 atoms, 30 k-points, spin-polarised): 13 to 16 s each on 16 vCPUs (AMD EPYC).", "r²SCAN+rVV10 relaxation, 3 runs (44 atoms): from 20 s (24 k-points, 8 steps) to 32 s (140 k-points, 2 steps) on 16 vCPUs (AMD EPYC), summing to 76 s.", "r²SCAN+rVV10 single point with band energies, 2 runs (44 atoms, 32 k-points): 17 s (bands at 82 k-points) and 32 s (bands at 153 k-points) on 16 vCPUs (AMD EPYC).", "Together these used 43 vCPU-minutes."]}}